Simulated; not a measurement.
{"property": "binding of a point defect to a dislocation", "host": "Si", "host_structure": "diamond-cubic", "dislocation": "perfect 60° dislocation", "burgers_vector": "1/2⟨110⟩, 3.85 Å long", "line": "⟨110⟩", "glide_plane": "{111}", "form": "glide set, with a 5/7 ring and its core atoms paired along the line (rings as seen along the line)", "defect": "interstitial Zn", "series": ["Interstitials at the perfect 60° dislocation (glide set) in Si, by defect", "Interstitial Zn at the dislocations of Si, by dislocation", "Interstitial Zn at the perfect 60° dislocation (glide set) in diamond-cubic elements, by host"], "definition": "The defect's energy in the perfect crystal less that at its best place found at the core, each over the same cell without it, so that a positive value means attraction. The defect is defined by the atoms added and removed, and may take any shape. The main value has the Fermi level at the middle of each method's own gap, and on each side the charge that HSE06 makes stable there, among those found. The cores' own bands keep their filling.", "cell": "A periodic cell of 576 atoms, 15.4 Å long along the line, has two straight dislocations of opposite sign. Each lies 18 Å from the nearest other, and the cell was strained to cancel its mean stress, except along the line. They were begun undissociated, and the cell is too small for widely split partials. One dislocation takes the defect.", "method": "Plane-wave PAW DFT in our DFT code, at 0 K, with no vibrations or spin–orbit coupling. Every run has a cutoff of 330 eV (the middle of its fade, and below the program's default for many elements) and Gaussian smearing of 0.01 eV. r²SCAN relaxed the structures, at its own lattice. The values in HSE06 and a dielectric-dependent r²SCAN hybrid (8.5% exact exchange, which is 1/ε∞ in r²SCAN) are single points on those. Each supercell's energy follows our DFT code's search for lower electronic states, magnetic ones included. The reference is a perfect supercell of 576 atoms with the same length along the line. Forces are under 0.02 eV/Å, at the k-point (¼, ¼, ¼). Charged cells have Kumagai and Oba's correction, with r²SCAN's static permittivity (a mean of 11.7), and the two cells are aligned by the potential at the atoms farthest from the cores. A charge counts only where our own test finds its carriers bound to the defect, and not spread through the cell or along a core. A carrier that only a hybrid's own relaxation would trap is missed.", "search": "At the core the learned potential PET-MAD made 96 relaxations, from unlike hollows and other places and from random leaps. At each charge of the main search another learned potential relaxed 76 starts. In 72 more in all, the interstitial had changed places with a near atom. DFT relaxed 10 structures: the lowest of those, and at other charges its own lowest. The perfect crystal was searched likewise, with 6 in DFT.", "known_errors": "This kind of calculation missed its small check against measurements. In Si, r²SCAN binds neutral O 44% and neutral B 90% more strongly than measured, and neutral Au 53% more weakly, though measurements average over sites. A weaker check of sites, mostly against images of nitride alloys, passed with 9 of 10: in eight cases in GaN, AlN and diamond (four from one experiment) r²SCAN puts the solute on the observed side of the core, as its size alone would, and in GaN it picks the dislocation that gathers more Al, but not the one that gathers more Mg. Binding energies in other hosts, and the charge levels, are unchecked. In 15 repeats, a cell with 1.8 times the atoms changed r²SCAN's binding by 0.025 eV (3%) on average, and by up to 0.08 eV (20%) for a charged dopant in GaAs. In 5, a longer line changed it by 0.016 eV (1%) on average. In 29 random cases, two searches from different seeds, one twice as wide and neither with exchanges of atoms, gave main values within 0.05 eV in 25. For a vacancy and an interstitial in SiC they differed by 0.6 and 0.7 eV (19 and 66%). In 6 cases the energy at some charge differed by over 0.1 eV, so the other charges and the levels are less sure. On 67 bindings in 14 semiconductors, r²SCAN in VASP differed by 0.024 eV (2%) on average, and at most by 0.18 eV (43%), for Cu in InP. That leaves out five in which VASP ended in another spin state, and those in which it gave no value. In 58 tests of r²SCAN, PBEsol and RPBE on small cells, these settings gave forces within 0.5% of those at 600 eV with the default cores.", "doubts": ["Some of these results are doubtful; see the notes after them."], "charge": {"at_the_core": 0, "in_the_perfect_crystal": 1}, "binding_energy_eV": {"r²SCAN": 1.48, "HSE06": 1.56, "dielectric-dependent r²SCAN hybrid": 1.48}, "agreement": "All find attraction. They span 0.08 eV, or 5% of their mean size.", "by_charge": {"+2": {"r²SCAN at the core": "leaves holes in a band", "r²SCAN in the perfect crystal": "10 Si at 2.46–2.77 Å, 0.0 μB"}, "+1": {"r²SCAN at the core": "7 Si at 2.59–2.93 Å, 1.0 μB", "r²SCAN in the perfect crystal": "10 Si at 2.46–2.76 Å, 1.0 μB", "binding_eV": {"r²SCAN": 1.14, "HSE06": 1.2}}, "0": {"r²SCAN at the core": "10 Si at 2.67–3.29 Å, 0.0 μB", "r²SCAN in the perfect crystal": "10 Si at 2.45–2.76 Å, 0.0 μB", "binding_eV": {"r²SCAN": 1.5, "HSE06": 1.73}}, "−2": {"r²SCAN at the core": "leaves electrons in a band", "r²SCAN in the perfect crystal": "not calculated"}}, "charge_levels": {"about": "Transitions between the charges that count, in eV above the perfect crystal's valence edge, so with no shallow, hydrogen-like ones. HSE06 has only the charges that r²SCAN makes stable in or near its gap, at the core or in the crystal. The core's are given only within the window in which the clean core stays neutral, as judged by the clean array's bands and by opening a bond to trap two carriers.", "r²SCAN": {"crystal's_gap": 0.77, "in_the_perfect_crystal": {"+2/+1": 0.03, "+1/0": 0.4}, "window": [0.21, 0.34], "at_the_core": "none found", "binding_eV_with_the_Fermi_level_at_the_window's_ends": [1.31, 1.44]}, "HSE06": {"crystal's_gap": 1.15, "in_the_perfect_crystal": {"+2/+1": 0.34, "+1/0": 0.74}, "window": [0.23, 0.73], "at_the_core": "none found", "binding_eV_with_the_Fermi_level_at_the_window's_ends": [1.11, 1.72]}}, "structures_in_r²SCAN": {"about": "Of the main states. Atoms are given in Å from the guest, with z along the line, and at the core y normal to {111}. The crystal's nearest neighbours are 2.36 Å apart. An interstitial's clean site is the six nearest atoms of the clean cell. A Löwdin charge depends on its basis, and suits only a comparison of the two places.", "clean_core": {"period_ang": 7.7, "in_7.70_ang_of_line": {"rings_of_3_4_5_or_7_atoms": {"5": 5, "7": 6}, "atoms_without_their_four_usual_neighbours": {}}, "shortest_and_longest_bonds_ang": {"Si–Si": [2.28, 2.54]}, "least_and_greatest_bond_angle_deg": [91, 138]}, "at_the_core": {"ang_from_the_core's_middle": 0.9, "side": "away from the extra half-plane (stretched)", "clean_site's_Voronoi_volume_percent_over_the_crystal's": 6.4, "electron's_potential_energy_at_the_clean_site_over_the_far_atoms'_eV": -0.15, "nearest_atoms": "10 Si at 2.67–3.29 Å", "host_atoms_that_moved_over_0.3_bonds": 0, "Lowdin_charge_e": 0.82, "moment_added_to_the_cell_muB": 0.0, "atoms": ["Zn 0.00 0.00 0.00", "Si 1.92 1.16 -1.45", "Si -1.97 0.14 1.94", "Si -2.02 0.17 -1.97", "Si -0.14 -2.86 0.26", "Si 2.91 0.16 0.47", "Si -0.12 1.33 2.67", "Si -0.19 1.39 -2.68", "Si -1.43 -2.15 -1.72", "Si 2.29 -2.18 0.46", "Si -3.15 0.95 -0.06", "Si -1.44 -2.19 2.14", "Si 2.17 1.11 2.48", "Si -0.51 3.43 1.58"]}, "in_the_perfect_crystal": {"nearest_atoms": "10 Si at 2.46–2.76 Å", "host_atoms_that_moved_over_0.3_bonds": 0, "Lowdin_charge_e": 1.24, "moment_added_to_the_cell_muB": 1.0, "guest's_Hirshfeld_moment_muB": 0.15, "charge_correction_eV": 0.07, "atoms": ["Zn 0.00 0.00 0.00", "Si 1.16 -0.82 -2.01", "Si 1.16 -0.82 2.01", "Si -2.32 -0.82 0.00", "Si 0.00 2.46 0.00", "Si -1.13 -1.59 -1.95", "Si 1.13 1.60 -1.95", "Si 2.25 -1.59 0.00", "Si -1.13 -1.59 1.95", "Si 1.13 1.60 1.95", "Si -2.26 1.60 0.00"]}}, "notes_on_the_results": {"doubts": ["In r²SCAN the clean cell would itself take up charge at that Fermi level, so the neutral line isn't the true reference there."]}, "run_times": ["r²SCAN relaxation of the host alone in the dipole's cell, with a search for lower electronic states, in our DFT code (576 atoms): 521 s on 32 vCPUs (Intel Xeon).", "a search of a defect's sites and shapes, with the learned potential PET-MAD, 2 runs (576 atoms): 357 to 517 s each on 16 vCPUs (AMD EPYC).", "r²SCAN relaxation of the defect in the dipole's cell, with a search for lower electronic states, in our DFT code, 10 runs (577 atoms): 28 to 109 s each on one H100.", "relaxations with a learned potential, and not DFT, 13 runs (577 atoms): 4 to 18 s each on one shared H100.", "HSE06 single point of the defect in the dipole's cell, with a search for lower electronic states, in our DFT code, 2 runs (577 atoms): 48 to 55 s each on one H100.", "HSE06 single point of the host alone in the dipole's cell, with a search for lower electronic states, in our DFT code (576 atoms): 46 s on one H200.", "r²SCAN relaxation of carriers that the clean core traps, in the dipole's cell, with a search for lower electronic states, in our DFT code, 2 runs (576 atoms): 480 to 506 s each on 32 vCPUs (AMD EPYC).", "dielectric-dependent r²SCAN hybrid single point of the defect in the dipole's cell, with a search for lower electronic states, in our DFT code (577 atoms): 69 s on one H100.", "dielectric-dependent r²SCAN hybrid single point of the host alone in the dipole's cell, with a search for lower electronic states, in our DFT code (576 atoms): 60 s on one H200.", "r²SCAN relaxation of the host alone in the perfect supercell, with a search for lower electronic states, in our DFT code (576 atoms): 321 s on 32 vCPUs (AMD EPYC).", "r²SCAN relaxation of the defect in the perfect supercell, with a search for lower electronic states, in our DFT code, 6 runs (577 atoms): 332 to 1,113 s each on 32 vCPUs (AMD EPYC, Intel Xeon).", "HSE06 single point of the defect in the perfect supercell, with a search for lower electronic states, in our DFT code, 3 runs (577 atoms): 46 to 49 s each on one H100.", "HSE06 single point of the host alone in the perfect supercell, with a search for lower electronic states, in our DFT code (576 atoms): 47 s on one H100.", "dielectric-dependent r²SCAN hybrid single point of the defect in the perfect supercell, with a search for lower electronic states, in our DFT code (577 atoms): 61 s on one H100.", "dielectric-dependent r²SCAN hybrid single point of the host alone in the perfect supercell, with a search for lower electronic states, in our DFT code (576 atoms): 56 s on one H200."]}